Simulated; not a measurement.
{"material": "amorphous SiO₂/largely crystalline HfO₂ with an oxide layer of 75% Ca and 25% P", "family": "dipole layers between amorphous silica and largely crystalline hafnia", "design": {"dopant": "P", "codopant": "Ca", "share": 75}, "added_cations_1e14_per_cm2": {"Ca": 5.44, "P": 1.81}, "method": "Learned potentials made this structure. NEP89 quenched the two films, and PET-MAD relaxed them, and then, with every mass set to 25 u, melted the middle of the stack at 5000 K, held it at 3200 K for 4.5 ps, cooled it to 1400 K in 9 ps and then to 100 K, and relaxed it. r²SCAN at 500 eV (PAW, Γ point, dipole correction) then relaxed it for up to 12 steps, towards 0.12 eV/Å. Atoms tagged 0 stayed where the potentials put them, and those tagged 2 moved as one body. The undoped stacks' and crystalline oxides' values were calculated beforehand in the DFT code, with the same PAW files. A threshold shift is the vacuum step of a blank, which is the same stack with a layer of HfO₂, less this stack's. In trials with P alone, no chain of bonds joined the silica to the hafnia in 3 of 16 cells. The shift of such a cell is that of two separate faces with the oxide between them, and not of a bonded gate stack.", "check_against_measurements": "This method missed its check: for six elements, differences between mean shifts were 0.32 V off, where 0.25 was allowed and predicting no change gives 0.44. That supports a large change's direction, and not its size. The other quantities are unchecked. No measured shift was compared for Ca. No measured shift was compared for P.", "limits": "There is no silicon channel, gate metal or fixed charge, and the layer was put at the interface by hand. The potentials have no explicit long-range electrostatics. PET-MAD's energies favour large dipoles more than r²SCAN's do, so it probably exaggerates differences between layers. The slab's free faces can set its gap. The melt's height is fixed by an assumed volume for each oxide, which the added thickness mostly repeats.", "note": "This is one small glass. Its step scatters from glass to glass by 0.6 to 1.2 V, depending on the layer, so only the mean of many is a prediction. A state's shares are as the DFT code divides it among the atoms, and another division would give other shares.", "zero_of_the_shifts": "The blank only adds HfO₂ to HfO₂, which should shift nothing, yet its vacuum step lies 0.26 ± 0.05 V from that of the stack with no layer, for an unknown cause. So the zero of these shifts is unsure by about that much, and those from the blank were mostly more negative than the measured ones.", "threshold_shift_of_all_cells_V": {"mean": -0.69, "standard_error": 0.088, "cells": 128, "mean_from_the_stack_with_no_layer": -0.425}, "r2SCAN": {"vacuum_step_hafnia_less_silica_eV": 0.427, "slab_gap_eV": 3.814, "highest_filled_state_shares": {"O": 0.95, "Si": 0.0, "Hf": 0.05, "Ca": 0.0, "P": 0.0}, "lowest_empty_state_shares": {"O": 0.7, "Si": 0.26, "Hf": 0.0, "Ca": 0.03, "P": 0.0}, "threshold_shift_V": -2.13, "largest_force_left_eV_per_angstrom": 0.08, "dopants": {"Ca": {"effective_coordination_number": 4.51, "oxygen_bond_angstrom": 2.339, "share_of_its_oxygens_on_Si": 0.45, "share_of_its_oxygens_on_Hf": 0.41}, "P": {"effective_coordination_number": 3.93, "oxygen_bond_angstrom": 1.543, "share_of_its_oxygens_on_Si": 0.25, "share_of_its_oxygens_on_Hf": 0.25}}, "Si_O_Si_bridges": 44, "oxygens_on_one_Si": 8, "O_O_bonds": 0}, "structure_from_the_learned_potentials": {"cell_angstrom": [10.5, 10.5, 29.0], "elements": "O O O O O Si Si Si Si O Si Si O O O O O O O O Si Si O O Si Si O O O O Si O O Si Si O O Si O O Si Si Si Si O Si O O O O O O Si Si O O O Si O O O O O Si O O O O O Si O O Hf O Hf Hf Hf Hf O O O O O O O O O O O Hf O O O O O O O O O O O O O O Hf Hf Hf O O O O O Hf Hf Hf O O O O O Hf Hf Hf Hf Hf Hf O Hf O Hf Hf O O O O O Hf Hf O O Hf O O O O O O O O O Ca Ca Ca O Ca P O O P O Ca Ca O", "tags": "0110100111100100111001010110001111000011111110111000011100000000001110012211112111212112212221211212122112122121212112121221222211221111212221121111111111111111111", "positions_angstrom": [[1.5, 6.109, 8.602], [9.93, 10.455, 12.759], [1.613, 6.74, 11.859], [9.453, 1.032, 5.275], [9.244, 5.086, 12.354], [4.208, 8.184, 6.28], [9.647, 2.476, 6.07], [8.507, 6.42, 12.965], [0.163, 7.056, 11.238], [2.462, 9.155, 11.55], [7.202, 3.5, 9.345], [3.072, 6.487, 8.469], [7.533, 4.379, 7.971], [9.447, 2.556, 12.51], [8.498, 3.562, 5.656], [2.8, 2.696, 7.594], [2.022, 1.563, 9.767], [0.678, 3.621, 10.943], [4.318, 7.563, 12.438], [9.347, 2.106, 7.633], [7.524, 4.675, 6.385], [9.016, 1.202, 13.281], [7.769, 8.031, 7.714], [3.407, 3.391, 10.871], [6.704, 9.218, 7.744], [0.177, 6.91, 8.908], [9.465, 7.606, 12.181], [3.265, 4.152, 5.51], [8.193, 6.123, 6.0], [9.105, 8.671, 5.474], [1.984, 2.624, 11.101], [5.673, 2.797, 12.23], [9.196, 0.312, 9.758], [5.97, 1.249, 12.504], [9.963, 10.041, 5.786], [0.976, 9.902, 5.267], [5.645, 8.907, 6.559], [2.952, 1.328, 8.459], [5.455, 0.436, 11.19], [1.86, 1.626, 12.318], [5.462, 6.456, 12.757], [3.004, 7.664, 11.434], [9.611, 3.751, 11.47], [4.915, 3.848, 11.244], [5.848, 4.157, 9.951], [2.338, 2.895, 6.038], [7.534, 0.833, 12.543], [3.472, 6.955, 9.999], [6.742, 1.899, 9.36], [3.351, 7.867, 7.633], [0.69, 3.065, 5.905], [9.98, 10.101, 7.409], [4.397, 5.188, 6.148], [5.781, 0.585, 9.608], [6.163, 9.48, 9.294], [4.798, 5.211, 12.012], [5.934, 4.643, 5.945], [2.359, 10.478, 5.882], [3.961, 5.355, 7.716], [3.424, 9.337, 5.46], [2.252, 0.192, 7.514], [2.692, 1.472, 5.287], [4.458, 0.77, 8.722], [8.807, 7.499, 6.607], [10.143, 7.243, 7.47], [4.354, 6.725, 5.533], [9.977, 6.036, 10.098], [7.015, 6.766, 12.268], [8.514, 3.613, 10.272], [9.003, 0.622, 8.19], [7.481, 0.161, 7.76], [0.369, 8.186, 9.968], [3.965, 4.998, 23.304], [5.115, 3.247, 23.729], [8.288, 8.491, 19.493], [5.538, 3.306, 18.407], [0.252, 6.678, 18.483], [0.5, 10.432, 17.896], [10.365, 3.257, 23.733], [1.569, 10.287, 19.919], [6.83, 6.674, 19.959], [1.578, 3.257, 20.109], [2.673, 3.255, 23.68], [9.386, 3.197, 19.896], [5.435, 4.998, 21.915], [8.802, 1.462, 14.816], [4.414, 1.578, 18.058], [5.434, 8.5, 21.913], [10.361, 10.256, 23.728], [5.562, 10.37, 18.302], [7.919, 10.254, 23.678], [7.961, 8.504, 21.721], [5.436, 1.501, 21.91], [4.599, 5.122, 18.334], [2.67, 10.252, 23.676], [6.823, 8.598, 18.106], [1.671, 5.016, 18.143], [2.714, 1.507, 21.72], [9.655, 1.736, 17.8], [2.712, 8.505, 21.716], [8.58, 6.598, 14.51], [5.112, 10.25, 23.725], [5.11, 6.748, 23.728], [1.658, 1.63, 18.062], [5.47, 6.961, 18.488], [1.3, 10.256, 22.202], [3.009, 1.517, 19.597], [7.963, 5.002, 21.723], [10.361, 6.753, 23.729], [4.128, 10.271, 19.806], [7.918, 6.757, 23.679], [7.206, 4.413, 17.952], [6.553, 3.251, 22.203], [8.264, 1.453, 19.543], [1.303, 3.257, 22.205], [6.86, 10.32, 20.011], [9.342, 6.713, 19.902], [7.965, 1.506, 21.722], [9.377, 10.215, 19.372], [7.922, 3.254, 23.68], [3.019, 5.066, 19.647], [3.962, 8.5, 23.301], [9.213, 8.503, 23.306], [8.225, 4.891, 19.571], [6.549, 6.75, 22.204], [9.216, 5.003, 23.307], [2.668, 6.755, 23.672], [3.968, 1.5, 23.304], [1.527, 6.757, 20.102], [0.391, 3.295, 18.503], [6.551, 10.252, 22.203], [0.184, 8.505, 21.916], [4.067, 3.274, 19.886], [6.784, 3.218, 20.099], [4.248, 8.577, 17.962], [4.018, 6.904, 19.928], [9.216, 1.506, 23.308], [2.875, 8.595, 19.618], [0.186, 1.509, 21.917], [2.714, 5.0, 21.718], [1.298, 6.754, 22.2], [9.428, 8.092, 17.748], [6.937, 1.564, 18.012], [0.184, 5.004, 21.914], [5.672, 5.925, 14.262], [3.791, 9.542, 14.704], [3.696, 6.104, 15.796], [5.684, 10.33, 16.186], [5.266, 0.81, 13.888], [6.032, 6.553, 16.543], [2.808, 8.204, 16.201], [8.156, 9.463, 11.379], [0.78, 10.402, 10.79], [1.533, 8.357, 18.088], [1.747, 0.064, 13.921], [5.268, 9.957, 14.76], [9.707, 4.936, 18.016], [6.29, 8.987, 14.2], [5.115, 5.582, 15.698], [5.41, 4.116, 16.002], [7.73, 8.044, 15.929], [8.024, 2.793, 16.337], [1.084, 10.045, 16.071]]}, "structure_after_r2SCAN": {"cell_angstrom": [10.5, 10.5, 29.0], "elements": "O O O O O Si Si Si Si O Si Si O O O O O O O O Si Si O O Si Si O O O O Si O O Si Si O O Si O O Si Si Si Si O Si O O O O O O Si Si O O O Si O O O O O Si O O O O O Si O O Hf O Hf Hf Hf Hf O O O O O O O O O O O Hf O O O O O O O O O O O O O O Hf Hf Hf O O O O O Hf Hf Hf O O O O O Hf Hf Hf Hf Hf Hf O Hf O Hf Hf O O O O O Hf Hf O O Hf O O O O O O O O O Ca Ca Ca O Ca P O O P O Ca Ca O", "tags": "0110100111100100111001010110001111000011111110111000011100000000001110012211112111212112212221211212122112122121212112121221222211221111212221121111111111111111111", "positions_angstrom": [[1.5, 6.109, 8.602], [9.894, 10.468, 12.744], [1.591, 6.773, 11.856], [9.453, 1.032, 5.275], [9.232, 5.1, 12.331], [4.208, 8.184, 6.28], [9.647, 2.476, 6.07], [8.462, 6.427, 12.922], [0.139, 7.074, 11.233], [2.463, 9.176, 11.471], [7.192, 3.507, 9.34], [3.072, 6.487, 8.469], [7.533, 4.379, 7.971], [9.49, 2.561, 12.446], [8.498, 3.562, 5.656], [2.8, 2.696, 7.594], [2.001, 1.561, 9.747], [0.68, 3.662, 10.889], [4.292, 7.58, 12.409], [9.347, 2.106, 7.633], [7.524, 4.675, 6.385], [9.031, 1.25, 13.263], [7.769, 8.031, 7.714], [3.4, 3.381, 10.809], [6.704, 9.218, 7.744], [0.183, 6.92, 8.908], [9.423, 7.618, 12.152], [3.265, 4.152, 5.51], [8.193, 6.123, 6.0], [9.105, 8.671, 5.474], [1.967, 2.643, 11.061], [5.654, 2.831, 12.192], [9.174, 0.309, 9.756], [5.965, 1.291, 12.49], [9.963, 10.041, 5.786], [0.976, 9.902, 5.267], [5.645, 8.907, 6.559], [2.952, 1.328, 8.459], [5.504, 0.437, 11.18], [1.831, 1.663, 12.287], [5.428, 6.464, 12.708], [2.986, 7.681, 11.407], [9.619, 3.777, 11.435], [4.889, 3.869, 11.202], [5.834, 4.173, 9.918], [2.338, 2.895, 6.038], [7.531, 0.914, 12.563], [3.469, 6.941, 9.991], [6.741, 1.909, 9.336], [3.351, 7.867, 7.633], [0.69, 3.065, 5.905], [9.98, 10.101, 7.409], [4.397, 5.188, 6.148], [5.791, 0.59, 9.594], [6.151, 9.477, 9.28], [4.738, 5.234, 11.953], [5.934, 4.643, 5.945], [2.359, 10.478, 5.882], [3.961, 5.355, 7.716], [3.424, 9.337, 5.46], [2.252, 0.192, 7.514], [2.692, 1.472, 5.287], [4.458, 0.77, 8.722], [8.807, 7.499, 6.607], [10.143, 7.243, 7.47], [4.354, 6.725, 5.533], [9.97, 6.045, 10.087], [6.982, 6.752, 12.197], [8.504, 3.627, 10.258], [9.003, 0.622, 8.19], [7.481, 0.161, 7.76], [0.354, 8.198, 9.958], [3.926, 5.033, 23.226], [5.076, 3.282, 23.651], [8.235, 8.508, 19.424], [5.482, 3.333, 18.324], [0.195, 6.706, 18.419], [0.457, 10.488, 17.871], [10.326, 3.291, 23.655], [1.529, 10.332, 19.832], [6.795, 6.698, 19.87], [1.552, 3.299, 20.03], [2.634, 3.289, 23.601], [9.347, 3.232, 19.828], [5.397, 5.033, 21.837], [8.866, 1.546, 14.792], [4.371, 1.596, 17.967], [5.396, 8.534, 21.834], [10.323, 10.29, 23.65], [5.515, 10.393, 18.239], [7.881, 10.289, 23.6], [7.923, 8.538, 21.643], [5.397, 1.536, 21.832], [4.539, 5.157, 18.254], [2.632, 10.286, 23.597], [6.761, 8.619, 18.041], [1.626, 5.05, 18.068], [2.676, 1.541, 21.642], [9.611, 1.767, 17.75], [2.674, 8.54, 21.638], [8.514, 6.626, 14.46], [5.073, 10.285, 23.647], [5.071, 6.783, 23.649], [1.621, 1.68, 17.993], [5.41, 6.99, 18.426], [1.262, 10.291, 22.124], [2.976, 1.554, 19.524], [7.925, 5.037, 21.645], [10.322, 6.787, 23.651], [4.087, 10.297, 19.73], [7.88, 6.792, 23.6], [7.155, 4.446, 17.868], [6.515, 3.285, 22.125], [8.216, 1.488, 19.476], [1.265, 3.292, 22.126], [6.822, 10.356, 19.927], [9.31, 6.747, 19.847], [7.926, 1.54, 21.644], [9.33, 10.233, 19.286], [7.883, 3.289, 23.602], [2.972, 5.099, 19.575], [3.924, 8.534, 23.223], [9.174, 8.538, 23.228], [8.176, 4.922, 19.497], [6.511, 6.785, 22.126], [9.178, 5.037, 23.229], [2.63, 6.79, 23.593], [3.929, 1.535, 23.226], [1.495, 6.791, 20.018], [0.351, 3.336, 18.445], [6.513, 10.286, 22.125], [0.146, 8.54, 21.838], [4.034, 3.303, 19.799], [6.747, 3.248, 20.008], [4.184, 8.607, 17.876], [3.983, 6.944, 19.86], [9.178, 1.54, 23.229], [2.823, 8.621, 19.542], [0.148, 1.544, 21.838], [2.675, 5.035, 21.64], [1.26, 6.789, 22.122], [9.34, 8.087, 17.666], [6.896, 1.594, 17.928], [0.146, 5.039, 21.836], [5.646, 5.912, 14.196], [3.768, 9.564, 14.646], [3.626, 6.141, 15.66], [5.704, 10.297, 16.1], [5.224, 0.855, 13.851], [5.946, 6.581, 16.463], [2.719, 8.22, 16.138], [8.103, 9.495, 11.458], [0.757, 10.425, 10.823], [1.458, 8.396, 18.025], [1.73, 0.192, 13.998], [5.244, 9.97, 14.682], [9.65, 4.965, 17.949], [6.257, 9.034, 14.048], [5.038, 5.604, 15.627], [5.308, 4.139, 15.933], [7.667, 8.072, 15.908], [8.043, 2.847, 16.333], [1.054, 10.088, 16.036]]}, "run_times": ["melt and quench of 2 cells with the learned potential PET-MAD, 64 runs (163 atoms): 2,156 to 5,299 s each on 4 vCPUs (AMD EPYC, Intel Xeon).", "r²SCAN relaxation, 128 runs (163 atoms): 114 to 1,486 s each on 16 vCPUs (AMD EPYC, Intel Xeon).", "HSE06 single point, 4 runs (163 atoms): 415 to 686 s each on 16 vCPUs (AMD EPYC, Intel Xeon)."]}